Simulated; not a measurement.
{"formula": "NiCr2S4", "space_group": "C2/m", "property": "electric field gradients and quadrupole couplings", "method": {"name": "r²SCAN", "program": "our DFT code", "known_error": "In our tests on 74 crystals, none a known magnet or with a U, 83 quadrupole couplings lay typically 10% from the measured ones, but small ones can be far off, and in four salts with nearly degenerate d orbitals Fe's Mössbauer splittings were mostly 1.6 to 3 times too large."}, "notes": ["The gradients are for atoms at rest. Vzz is the tensor's principal value of largest size. A coupling is the size of eQVzz/h, for the isotope's tabulated quadrupole moment Q (Stone, IAEA, INDC(NDS)-0833, 2021). A site's number counts its element's sites in the structure's order.", "The gradient at Ni is less sure than the known error says. In our repeats of gradients over 0.3 × 10²¹ V/m² that passed our other checks, our DFT code's and VASP's sizes differed by over a quarter at 17 of 48 sites of Ni and 12 of 44 of Ir, against 4% of all others.", "The gradients are those of the magnetic state, whose order, uneven filling of the orbitals or slight distortion can give a site a gradient or an asymmetry that the structure's symmetry forbids. Where it makes a site's atoms differ, the largest is given. An NQR line leaves out the hyperfine field of that order, which would split it.", "The remaining notes are on the crystal's structure and ground state.", "A non-collinear magnetic order, of which none was calculated, may be lower.", "r²SCAN's large moments can open a gap in a chalcogenide or pnictide of Fe, Co or Ni that is really a metal, as FeSe is, though a real gap may also be over twice as wide.", "r²SCAN can choose the wrong magnetic order, or give one to a crystal that really has none."], "caution": "Some of these results are doubtful; see the notes after them.", "structure": {"cell": {"a": 12.468, "b": 3.445, "c": 5.898, "beta": 116.99}, "sites": [["Ni", "2a", 0, 0, 0], ["Cr", "4i", 0.262, 0, 0.2817], ["S", "4i", 0.1208, 0, 0.4475], ["S", "4i", 0.3656, 0, 0.0214]], "relaxed_in": "r²SCAN", "starting_structure": "a measured one from the Crystallography Open Database"}, "values": {"sites": {"Ni": {"Vzz_1e21_V_per_m2": -1.69, "asymmetry": 0.81, "isotope": "61Ni", "quadrupole_coupling_size_MHz": 6.6, "highest_NQR_line_MHz": 3.64}, "Cr": {"Vzz_1e21_V_per_m2": -1.19, "asymmetry": 0.2, "isotope": "53Cr", "quadrupole_coupling_size_MHz": 4.33, "highest_NQR_line_MHz": 2.18}, "S1": {"Vzz_1e21_V_per_m2": 3.3, "asymmetry": 0.52, "Vzz_axis": "towards a neighbouring Ni", "isotope": "33S", "quadrupole_coupling_size_MHz": 5.54, "highest_NQR_line_MHz": 2.89}, "S2": {"Vzz_1e21_V_per_m2": -2.68, "asymmetry": 0.71, "Vzz_axis": "at 61° to its shortest bond (to Cr)", "isotope": "33S", "quadrupole_coupling_size_MHz": 4.49, "highest_NQR_line_MHz": 2.43}}}, "ground_state": {"method": "r²SCAN", "program": "our DFT code", "energy_above_hull_meV_per_atom": 0, "magnetic_order": "antiferromagnetic", "kind_of_order_is_decided_in_this_method": false}, "notes_on_the_results": {"notes": ["By Löwdin's projections, S1's p orbital along the axis of Vzz holds 1.53 electrons, and the two across it 1.57 each on average; S2's p orbital along the axis of Vzz holds 1.61 electrons, and the two across it 1.58 each on average. These counts move charge from anions to cations, so they compare only between sites with like neighbours, and to about 0.03 electron. So small an imbalance says little about the gradient.", "Where the asymmetry is near 1, Vzz's sign and axis say little.", "The remaining notes are on the crystal's structure and ground state.", "The magnetic order is undecided, since the lowest states are too close to rank with confidence."]}, "run_times": {"this_property": ["Our DFT code, r²SCAN single point with electric field gradients (14 atoms, 225 k-points, spin-polarised): 23 s on 16 vCPUs (AMD EPYC).", "Our DFT code, r²SCAN single point (14 atoms, 225 k-points, spin-polarised): 43 s on 16 vCPUs (Intel Xeon).", "Together these used 18 vCPU-minutes."]}}